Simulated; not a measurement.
{"formula": "Bi2Au5F21", "space_group": "P-1", "property": "Bader charges", "method": {"name": "r²SCAN, with Bader's analysis of the density", "program": "our DFT code", "known_error": "In our tests on over 100 crystals, our DFT code's and VASP's mean charges of an element differed by 0.01 e in the median, and by about 0.3 e at most, in perchlorates, where our DFT code's match a calculation with all the electrons."}, "notes": ["Sites are numbered by element in the order of the structure's list, and are given only where an element's atoms differ by 0.05 e or more.", "A Bader charge is not an oxidation state: in a salt it's usually smaller, and in an alloy it also counts how the atoms share the space.", "Our own script averages the atoms' charges, and gives any maximum of the density on a bond between two like atoms of a non-metal or metalloid to those atoms.", "The values leave out spin–orbit coupling.", "The remaining notes are on the crystal's structure and ground state.", "Without spin–orbit coupling, the gap in r²SCAN of a compound of Pb, Bi or Po can be far wider than the real one, as it is in PbTe and Bi₂Te₃.", "With spin–orbit coupling a gap in r²SCAN is usually too narrow, so it needn't be nearer the real one than the gap without."], "caution": "The crystal's structure or ground state is in some doubt; see the notes after the results.", "values": {"mean_charges_e": {"Bi": 2.39, "Au": 1.57, "F": -0.6}, "charges_of_unlike_sites_e": {"F1": -0.74, "F2": -0.74, "F3": -0.6, "F4": -0.59, "F5": -0.61, "F6": -0.62, "F7": -0.6, "F8": -0.62, "F9": -0.61, "F10": -0.6, "F11": -0.58, "F12": -0.57, "F13": -0.57, "F14": -0.57, "F15": -0.53, "F16": -0.62, "F17": -0.63, "F18": -0.55, "F19": -0.61, "F20": -0.63, "F21": -0.58, "F22": -0.6}, "mean_basin_volumes_Å3": {"Bi": 15.2, "Au": 18.6, "F": 14.2}}, "structure": {"cell": {"a": 7.957, "b": 9.154, "c": 12.021, "alpha": 89.27, "beta": 87.03, "gamma": 86.69}, "sites": [["Bi", "2i", 0.169, 0.1816, -0.0022], ["Bi", "2i", 0.1851, 0.313, 0.4929], ["Au", "2i", 0.0565, 0.5083, 0.7857], ["Au", "2i", 0.0619, 0.9795, 0.7021], ["Au", "2i", 0.3088, 0.7217, 0.4035], ["Au", "2i", 0.3327, 0.7764, 0.0938], ["Au", "2i", 0.4582, 0.7499, 0.7622], ["F", "1a", 0, 0, 0], ["F", "1g", 0, 0.5, 0.5], ["F", "2i", 0.0076, 0.1387, 0.4179], ["F", "2i", 0.0787, 0.4064, 0.0915], ["F", "2i", 0.0715, 0.7208, 0.3716], ["F", "2i", 0.089, 0.116, 0.19], ["F", "2i", 0.098, 0.3855, 0.3096], ["F", "2i", 0.0996, 0.7318, 0.0721], ["F", "2i", 0.1481, 0.1051, 0.8123], ["F", "2i", 0.2049, 0.424, 0.6667], ["F", "2i", 0.2042, 0.4026, 0.885], ["F", "2i", 0.2108, 0.073, 0.5958], ["F", "2i", 0.2731, 0.7177, 0.8657], ["F", "2i", 0.3081, 0.7368, 0.6442], ["F", "2i", 0.294, 0.9206, 0.357], ["F", "2i", 0.3263, 0.9601, 0.0076], ["F", "2i", 0.3356, 0.5113, 0.4434], ["F", "2i", 0.3491, 0.6009, 0.1804], ["F", "2i", 0.3599, 0.2109, 0.3466], ["F", "2i", 0.3953, 0.238, 0.1127], ["F", "2i", 0.437, 0.1852, 0.8799], ["F", "2i", 0.4558, 0.2647, 0.5672]], "relaxed_in": "r²SCAN", "starting_structure": "a guess, made by putting other elements into another crystal's structure, and relaxing or resizing it with learned potentials"}, "ground_state": {"method": "r²SCAN", "program": "our DFT code", "energy_above_hull_meV_per_atom": 0, "magnetic_order": "none"}, "notes_on_the_results": {"notes": ["The basins leave out 3% of the cell, where the density is under 0.001 electrons per bohr³.", "The remaining notes are on the crystal's structure and ground state.", "The ground state's band edges weren't searched for again with spin–orbit coupling, so its gap with that may be too wide."]}, "run_times": {"this_property": ["Our DFT code, r²SCAN single point with Bader charges (56 atoms, 48 k-points): 2.2 min on 16 vCPUs (Intel Xeon)."]}}